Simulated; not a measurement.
{"formula": "Rb2TiSi3O9", "space_group": "P6_3/m", "property": "surface energy and band edges", "of": {"face": "(1 0 -1 2)", "termination": "O (out of SiO), with O (out of RbO) at 0.68 Å, O at 0.81 Å, Rb (out of RbO) at 1.11 Å, O at 1.24 Å, Si at 1.44 Å, Si (out of SiO) at 1.84 Å and Rb at 2.01 Å beneath it as cut"}, "method": {"name": "r²SCAN on a slab, with HSE06 for the band edges that are marked so", "program": "dft", "known_error": "In our tests on ten faces, ionisation energies were on average 0.4 eV off in HSE06 and 0.8 in r²SCAN, and up to 1.1 and 1.7 too low (MgO), and seven faces' affinities 0.3 and 0.4 eV off on average, and up to 0.9 and 1.2; the surface energy is untested."}, "notes": ["The band edges are the crystal's own, and leave out the face's states in the gap.", "The cut isn't flat, but goes round some atoms.", "The cut breaks 22.3 Rb–O (2.94 to 3.44 Å) and 5.6 Ti–O (1.95 Å) bonds per nm², for the two new faces together.", "The remaining notes are on the crystal's structure and ground state.", "In a wide-gap oxide of Ti, V, Nb, Ta, Mo or W, the gap in r²SCAN is typically 0 to 15% below the measured edge of absorption, by our tests."], "caution": "Some of these results are doubtful; see the notes after them.", "structure": {"cell": {"a": 6.905, "c": 9.99}, "sites": [["Rb", "4f", "1/3", "2/3", 0.0586], ["Ti", "2b", 0, 0, 0], ["Si", "6h", 0.3783, 0.1371, 0.25], ["O", "6h", 0.4962, 0.4117, 0.25], ["O", "12i", 0.0344, 0.788, 0.613]], "relaxed_in": "r²SCAN", "starting_structure": "a measured one from the Crystallography Open Database", "slab": {"atoms": 150, "thickness_A": 19.2, "surface_cell": {"a": 6.91, "b": 15.58, "gamma": 90.0}}}, "values": {"surface_energy_J_per_m2": 0.94, "ionisation_energy_eV": 6.29, "electron_affinity_eV": 2.52, "ionisation_energy_hse06_eV": 7.15, "electron_affinity_hse06_eV": 2.05, "gap_at_face_eV": 1.59, "filled_surface_states_above_valence_top_eV": 1.8, "empty_surface_states_below_conduction_bottom_eV": 0.38, "tensile_surface_stress_averaged_over_directions_N_per_m": 0.4, "outer_atoms_move_out_from_slab_middle_A": {"O": 0.17}}, "ground_state": {"method": "r²SCAN", "program": "dft", "energy_above_hull_meV_per_atom": 0, "magnetic_order": "none"}, "notes_on_the_results": {"notes": ["Relaxing moves Rb atoms by up to 4.1 Å, so the values are of a face that has rearranged, and may no longer end as it was cut.", "The surface energy isn't converged with thickness: a thinner slab gives 1.05 J/m².", "The gap at the face isn't converged with thickness: a thinner slab's is at most 1.18 eV.", "The surface stress isn't converged with thickness: a thinner slab gives 0.8 N/m.", "The slab is bare and stoichiometric. A learned potential (PET-OMat) chose its cut, and r²SCAN relaxed it from the crystal's own positions, with its middle held. A reconstruction may have been missed."]}, "run_times": {"this_property": ["The learned potential PET-OMat, first guess at the structure, which DFT may not use (30 atoms): 20 s on 4 vCPUs (AMD EPYC).", "The learned potential PET-OMat, screening and relaxations of candidate slabs, 5 runs: from 3.3 min (at most 128 atoms, 1 face) to 15 min (at most 128 atoms, 9 faces) on 16 vCPUs, summing to 41 min.", "r²SCAN relaxation in a fixed cell (60 atoms, 6 k-points, cell with vacuum, 6 steps): 52 s on 4 vCPUs (Intel Xeon 6975P-C).", "r²SCAN relaxation in a fixed cell, 7 runs (cell with vacuum): from 46 s (90 atoms, 4 k-points, 8 steps) to 5.9 min (90 atoms, 6 k-points, 24 steps) on 16 vCPUs, summing to 17 min.", "r²SCAN single point, 7 runs: from 25 s (30 atoms, 30 k-points) to 82 s (60 atoms, 20 k-points) on 4 vCPUs, summing to 4.5 min.", "r²SCAN single point, 15 runs: from 11 s (60 atoms, 4 k-points, cell with vacuum) to 11 min (180 atoms, 20 k-points, cell with vacuum) on 16 vCPUs, summing to 35 min.", "r²SCAN single point with band energies, 4 runs (cell with vacuum): from 69 s (90 atoms, 9 k-points, bands at 14 k-points) to 4.9 min (150 atoms, 6 k-points, bands at 12 k-points) on 16 vCPUs, summing to 11 min.", "r²SCAN single point with band energies, 2 runs (30 atoms, bands at 1 k-point): 19 s (18 k-points) and 20 s (3×3×3 k-mesh) on 4 vCPUs (Intel Xeon).", "HSE06 single point with band energies (30 atoms, 18 k-points, bands at 1 k-point): 38 s on 16 vCPUs (Intel Xeon).", "HSE06 single point, 2 runs (cell with vacuum): 44 s (60 atoms, 4 k-points) and 2.7 min (90 atoms, 2 k-points) on 16 vCPUs.", "Together these used 29 vCPU-hours.", "These runs were for 6 cuts of its faces together."]}}